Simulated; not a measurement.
{"formula": "SnS2", "space_group": "P-3m1", "property": "Mössbauer parameters", "of": {"nucleus": "119Sn"}, "method": {"name": "r²SCAN+rVV10", "program": "dft", "known_error": "In our tests its isomer shifts missed 27 measured ones by 0.12 mm/s on average, and its splittings were typically a quarter off, and too large for tin(II)."}, "notes": ["The parameters are for atoms at rest. The splitting has the sign of eQVzz, for the excited nucleus's tabulated quadrupole moment Q of −132 mb (Stone, IAEA, INDC(NDS)-0833, 2021).", "The isomer shift is against CaSnO₃ or SnO₂, from the density at the nucleus by a straight line that is fitted to measured shifts. How well it ranks similar crystals hasn't been tested.", "Spin–orbit coupling is left out, which can move the gradients at and beside Sn. In our tests it moved some heavy elements' by next to nothing, and Bi's in Bi₂Se₃ by over half.", "The remaining notes are on the crystal's structure and ground state.", "The gap in r²SCAN+rVV10 is typically 20 to 30% too narrow, by our tests."], "values": {"sites": {"Sn": {"isomer_shift_mm_per_s": 1.08, "quadrupole_splitting_mm_per_s": -0.08, "Vzz_1e21_V_per_m2": 1.02, "asymmetry": 0, "Vzz_axis": "along c"}}}, "structure": {"cell": {"a": 3.661, "c": 5.965}, "sites": [["Sn", "1a", 0, 0, 0], ["S", "2d", "1/3", "2/3", 0.2455]], "relaxed_in": "r²SCAN+rVV10", "starting_structure": "a measured one from the Crystallography Open Database"}, "measured": ["The measured isomer shift of its Sn atoms is 0.98 mm/s, against CaSnO₃ (quoted by Kurian and Filatov, Journal of Chemical Physics, 2009)."], "ground_state": {"method": "r²SCAN+rVV10", "program": "dft", "energy_above_hull_meV_per_atom": 0, "magnetic_order": "none"}, "notes_on_the_results": {"notes": ["By Löwdin's projections, Sn's valence shell holds 1.17 s and 2.00 p electrons, of which the p orbital along the axis of Vzz holds 0.66 electrons, and the two across it 0.67 each on average. These counts move charge from anions to cations, so they compare only between sites with like neighbours, and to about 0.03 electron. So small an imbalance says little about the gradient. In a few test crystals an s electron was worth about +3.6 mm/s of shift, and a p electron −0.4."]}, "run_times": {"this_property": ["r²SCAN+rVV10 single point with electric field gradients (3 atoms, 700 k-points): 7 s on 4 vCPUs (Intel Xeon).", "r²SCAN+rVV10 single point (3 atoms, 700 k-points): 3 s on 4 vCPUs (AMD EPYC).", "Together these used 40 vCPU-seconds."]}}